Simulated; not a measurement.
{"material": "amorphous Sb₃₅Ge₁₅Se₅₀", "nominal_atomic_percent": {"Ge": 15.0, "Sb": 35.0, "Se": 50.0}, "how_its_cells_were_made": "A learned potential (a NEP) cooled 6 melts of about 100 atoms (starting temperature 1200 K) at 0.7 K/ps, under 0.3 GPa, and another, PET-MAD, annealed them. VASP, in r²SCAN+rVV10 without spin, then relaxed each glass's atoms and volume at 0 K. The melts were cooled under a load, which was chosen to bring six trial glasses near their measured densities. So fast a quench leaves more disorder than a real glass has, and the composition may really crystallise or unmix.", "cell": "Number 2 of 6. One cell's values scatter about the glass's.", "atoms_in_the_cell": {"Ge": 15, "Sb": 36, "Se": 51}, "structure": {"method": "A learned potential's quench, last relaxed in r²SCAN+rVV10 by our DFT code.", "cubic_cell_side_angstrom": 14.559, "positions_angstrom": {"Ge": [[0.95, 5.46, 9.28], [7.73, 8.7, 11.28], [4.52, 1.51, 12.9], [9.18, 14.06, 6.44], [10.36, 1.57, 0.63], [14.06, 5.61, 13.93], [9.16, 14.21, 2.82], [13.66, 3.4, 11.36], [11.43, 9.51, 11.47], [1.63, 7.11, 13.49], [6.46, 10.6, 5.7], [8.32, 1.63, 9.19], [8.95, 4.44, 4.6], [11.49, 13.29, 6.07], [2.4, 6.65, 6.5]], "Sb": [[8.99, 7.9, 6.84], [0.91, 13.36, 7.55], [0.42, 3.67, 7.29], [11.6, 8.26, 0.86], [3.87, 13.59, 10.13], [4.43, 0.97, 2.21], [5.88, 3.86, 10.14], [8.71, 12.4, 8.51], [12.25, 11.68, 0.59], [3.09, 6.73, 2.38], [7.49, 11.09, 14.13], [7.61, 10.51, 2.39], [10.92, 5.35, 0.95], [11.61, 3.94, 4.85], [0.91, 14.28, 3.56], [12.06, 11.07, 4.61], [2.21, 12.22, 5.18], [9.37, 3.01, 12.59], [3.94, 10.42, 1.85], [5.64, 8.14, 2.47], [3.43, 12.6, 12.85], [5.63, 6.63, 5.48], [6.01, 3.51, 2.24], [8.53, 6.08, 2.55], [14.19, 7.94, 2.33], [1.37, 14.39, 13.96], [4.89, 9.92, 13.7], [9.69, 8.2, 4.04], [12.17, 6.77, 4.56], [12.14, 4.25, 7.67], [12.11, 1.46, 8.39], [12.57, 13.3, 11.98], [3.89, 7.52, 10.01], [4.41, 13.98, 5.85], [12.03, 9.61, 7.77], [6.0, 7.2, 14.32]], "Se": [[6.34, 6.71, 11.18], [13.32, 9.61, 10.02], [3.58, 5.86, 14.44], [4.21, 5.34, 7.35], [13.8, 11.66, 2.75], [9.82, 8.31, 10.14], [3.44, 8.3, 5.21], [9.46, 1.83, 7.08], [1.77, 12.14, 9.72], [3.07, 1.43, 11.06], [3.07, 2.03, 0.21], [2.61, 1.74, 3.86], [2.87, 5.17, 10.73], [5.51, 14.02, 13.52], [8.05, 5.33, 6.65], [7.3, 2.69, 4.33], [8.92, 10.79, 6.28], [9.76, 5.49, 13.19], [13.0, 7.27, 6.92], [13.55, 5.68, 10.64], [12.64, 8.21, 13.05], [11.01, 1.1, 2.98], [0.33, 3.36, 13.35], [5.6, 12.21, 7.44], [9.99, 12.01, 2.48], [14.01, 10.66, 6.37], [6.03, 1.62, 8.72], [8.63, 3.89, 10.1], [9.02, 14.55, 10.63], [6.54, 10.52, 10.66], [12.09, 14.31, 14.42], [1.34, 8.95, 0.49], [14.31, 11.88, 13.29], [7.65, 13.91, 4.63], [5.72, 12.28, 2.55], [0.12, 5.46, 1.77], [8.58, 8.76, 13.59], [6.47, 8.49, 7.27], [1.36, 7.68, 8.42], [0.92, 5.35, 5.24], [11.59, 2.21, 11.42], [2.09, 13.14, 1.53], [6.04, 3.31, 12.73], [2.43, 8.69, 11.84], [12.99, 0.59, 6.0], [8.18, 0.47, 0.84], [11.43, 12.5, 8.38], [10.54, 11.62, 12.18], [4.11, 4.65, 3.62], [2.91, 0.57, 7.65], [0.02, 1.91, 9.75]]}}, "density": {"method": "The volume that VASP's r²SCAN+rVV10 gave after the learned potential's quench.", "known_error": "It was about 4% under the measured density in 32 chalcogenide glasses and films.", "g_per_cm3": 5.11}, "thermal_conductivity": {"method": "Calculated by the harmonic theory of Allen and Feldman, in r²SCAN+rVV10 without spin, by our plane-wave PAW DFT code. That relaxed the cell's atoms again at its volume, to 0.003 eV/Å, and found its force constants by perturbation theory, at 300 eV and Γ. They were interpolated to 4×4×4 wavevectors, with the long-ranged forces of the Born charges. A mode's diffusivity sums its couplings to the others by the heat flux, and we gave that sum's delta function a Gaussian's standard deviation of 0.35 meV, which is four spacings of the lower half of the modes. The modes have Bose–Einstein statistics, and the structure is frozen at every temperature. Anharmonicity, the long free paths of sound waves, any electrons' heat and a film's interfaces are left out.", "known_error": "It usually reads low, and it failed its check on changes. For about 35 chalcogenide glasses and films at room temperature, it gave a median of about 0.75 of the measured value, and 0.6 to 1.15 for eight in ten. Most bulk selenides read about 0.7, as did Ge₂Sb₂Te₅, the best-measured film, while one laboratory's films and two Te-rich glasses mostly read high. It followed the changes among bulk Ge–Ga–Se glasses, but among like tellurides it did worse than assuming none. Other temperatures are unchecked, and many such glasses soften or crystallise below 600 K.", "at_300_k_w_per_m_k": 0.158, "along_x_y_and_z_at_300_k_w_per_m_k": [0.169, 0.141, 0.163], "by_temperature_w_per_m_k": {"100 K": 0.144, "150 K": 0.152, "200 K": 0.155, "250 K": 0.157, "300 K": 0.158, "400 K": 0.159, "500 K": 0.159, "600 K": 0.16}}, "dielectric_response": {"method": "Perturbation theory in r²SCAN+rVV10 by our DFT code, on one shifted k-point, with the ions' part from the harmonic modes at Γ. One soft mode can dominate that part in a cell.", "known_error": "These weren't checked against measurements, and defect levels in a quenched cell's gap can inflate them. In 99 chalcogenide cells the electronic constant was a median 6% above that of a method in VASP, and the static one 9%. In this cell, the program warned that the k-points may be too few for this response.", "electronic_dielectric_constant": 12.0, "static_dielectric_constant": 31.1, "mean_born_charges_e": {"Ge": 2.21, "Sb": 1.95, "Se": -2.03}}, "run_times": ["r²SCAN+rVV10 relaxation, perturbation theory with a field and Allen–Feldman sums in our DFT code (102 atoms): 1,335 s on 16 vCPUs (AMD EPYC)."]}